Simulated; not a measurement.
{"series": "AlN with 4 X on cation sites and 4 Hf on cation sites, in a cell of 48 formula units, as a film at -1% strain", "what_changes": "the element X", "about": "These values are gathered from the members' own records, and the series may have further members that aren't given here. A pair of members is compared in the methods that have both. The methods disagree on it if two put it in opposite orders, each by more than any stated margin, and it's otherwise too close to tell if one is within that margin. Signs are counted likewise. A percentage is null where the mean size is within the margin. Agreement between methods doesn't show that they're right.", "quantities": [{"quantity": "the wurtzite phase's gap, in eV", "methods_and_checks": ["DFT, from structures that the learned potential PET-MAD proposed. Each semilocal functional has its own relaxations, and any other method is a single point on those of r²SCAN+rVV10. A film is a bulk cell, strained from its own composition's stress-free wurtzite phase. The gap counts a defect's level. The nearest checks against measurements follow. The HSE06 gap, against AlScN, AlBN, AlYN and ZnMgO films: 12% off on 13 values (mark 10%); the changes are 39% off; 7 of 8 go the right way. This missed our marks."], "members": [{"member": "Mg", "r²SCAN+rVV10": 3.18, "r²SCAN": 3.2, "PBEsol": 2.73, "LDA": 2.73, "HSE06": 3.97}, {"member": "Ca", "r²SCAN+rVV10": 2.87, "r²SCAN": 2.89, "PBEsol": 2.46, "LDA": 2.44, "HSE06": 3.68}, {"member": "Zn", "r²SCAN+rVV10": 2.92, "r²SCAN": 2.95, "PBEsol": 2.52, "LDA": 2.5, "HSE06": 3.74}], "agreement": {"margin": 0.03, "all methods": {"on_each_member's_sign": {"agree": 3, "disagree": 0}, "on_each_pair's_order": {"agree": 3, "disagree": 0}}, "r²SCAN against r²SCAN+rVV10": {"on_each_member's_sign": {"agree": 3, "disagree": 0}, "on_each_pair's_order": {"agree": 3, "disagree": 0}, "mean_difference": 0.0233, "mean_absolute_difference_as_percent_of_the_mean_size": 0.8, "mean_absolute_difference_in_changes_between_members_as_percent_of_their_mean_size": 3.2}, "PBEsol against r²SCAN+rVV10": {"on_each_member's_sign": {"agree": 3, "disagree": 0}, "on_each_pair's_order": {"agree": 3, "disagree": 0}, "mean_difference": -0.42, "mean_absolute_difference_as_percent_of_the_mean_size": 14.0, "mean_absolute_difference_in_changes_between_members_as_percent_of_their_mean_size": 16.1}, "LDA against r²SCAN+rVV10": {"on_each_member's_sign": {"agree": 3, "disagree": 0}, "on_each_pair's_order": {"agree": 3, "disagree": 0}, "mean_difference": -0.433, "mean_absolute_difference_as_percent_of_the_mean_size": 14.5, "mean_absolute_difference_in_changes_between_members_as_percent_of_their_mean_size": 9.7}, "HSE06 against r²SCAN+rVV10": {"on_each_member's_sign": {"agree": 3, "disagree": 0}, "on_each_pair's_order": {"agree": 3, "disagree": 0}, "mean_difference": 0.807, "mean_absolute_difference_as_percent_of_the_mean_size": 27.0, "mean_absolute_difference_in_changes_between_members_as_percent_of_their_mean_size": 9.7}}}, {"quantity": "the barrier to uniform reversal by the layered hexagonal structure, in meV per formula unit", "methods_and_checks": ["DFT, from structures that the learned potential PET-MAD proposed. Each semilocal functional has its own relaxations, and any other method is a single point on those of r²SCAN+rVV10. A film is a bulk cell, strained from its own composition's stress-free wurtzite phase. A barrier is its top over the starting state, so it leaves out the larger climb from any lower structure on the way. Barriers have no measured values. The nearest checks against measurements follow, for r²SCAN+rVV10. The steepest slope of a uniform reversal's energy against its polarisation, in stress-free cells, against alloy films' coercive fields: 4.0 times as large on 9 values (mark 50%). This missed our marks. In clamped AlScN it's 6 times. Films switch by nuclei and moving walls. That slope's relative changes, against those of coercive fields: the changes are 39% off; 12 of 14 go the right way. This met our marks."], "members": [{"member": "Mg", "r²SCAN+rVV10": 397.1, "r²SCAN": 401.4, "PBEsol": 361.4, "LDA": 368.0, "HSE06": 394.8}, {"member": "Ca", "r²SCAN+rVV10": 436.6, "r²SCAN": 440.1, "PBEsol": 393.1, "LDA": 399.9, "HSE06": 433.9}, {"member": "Zn", "r²SCAN+rVV10": 430.8, "r²SCAN": 433.4, "PBEsol": 394.0, "LDA": 404.9, "HSE06": 429.5}], "agreement": {"margin": 2.0, "all methods": {"on_each_member's_sign": {"agree": 3, "disagree": 0}, "on_each_pair's_order": {"agree": 2, "disagree": 1}}, "r²SCAN against r²SCAN+rVV10": {"on_each_member's_sign": {"agree": 3, "disagree": 0}, "on_each_pair's_order": {"agree": 3, "disagree": 0}, "mean_difference": 3.47, "mean_absolute_difference_as_percent_of_the_mean_size": 0.8, "mean_absolute_difference_in_changes_between_members_as_percent_of_their_mean_size": 4.3}, "PBEsol against r²SCAN+rVV10": {"on_each_member's_sign": {"agree": 3, "disagree": 0}, "on_each_pair's_order": {"agree": 2, "disagree": 0, "too_close_to_tell": 1}, "mean_difference": -38.7, "mean_absolute_difference_as_percent_of_the_mean_size": 9.2, "mean_absolute_difference_in_changes_between_members_as_percent_of_their_mean_size": 19.7}, "LDA against r²SCAN+rVV10": {"on_each_member's_sign": {"agree": 3, "disagree": 0}, "on_each_pair's_order": {"agree": 2, "disagree": 1}, "mean_difference": -30.6, "mean_absolute_difference_as_percent_of_the_mean_size": 7.3, "mean_absolute_difference_in_changes_between_members_as_percent_of_their_mean_size": 27.3}, "HSE06 against r²SCAN+rVV10": {"on_each_member's_sign": {"agree": 3, "disagree": 0}, "on_each_pair's_order": {"agree": 3, "disagree": 0}, "mean_difference": -2.1, "mean_absolute_difference_as_percent_of_the_mean_size": 0.5, "mean_absolute_difference_in_changes_between_members_as_percent_of_their_mean_size": 3.5}}}, {"quantity": "the barrier on the lowest free path found, in meV per formula unit", "methods_and_checks": ["DFT, from structures that the learned potential PET-MAD proposed. Each semilocal functional has its own relaxations, and any other method is a single point on those of r²SCAN+rVV10. A film is a bulk cell, strained from its own composition's stress-free wurtzite phase. A barrier is its top over the starting state, so it leaves out the larger climb from any lower structure on the way. On a free path the rows of atoms needn't reverse in step, so its barrier depends on the cell's size. The main method is r²SCAN+rVV10. The other methods have only the saddle that is highest in the main one. Barriers have no measured values. The nearest checks against measurements follow, for r²SCAN+rVV10. The steepest slope of a uniform reversal's energy against its polarisation, in stress-free cells, against alloy films' coercive fields: 4.0 times as large on 9 values (mark 50%). This missed our marks. In clamped AlScN it's 6 times. Films switch by nuclei and moving walls. That slope's relative changes, against those of coercive fields: the changes are 39% off; 12 of 14 go the right way. This met our marks."], "members": [{"member": "Mg", "r²SCAN+rVV10": 88.5, "r²SCAN": 84.7, "PBEsol": 86.7, "LDA": 90.2, "HSE06": 85.4}, {"member": "Ca", "r²SCAN+rVV10": 75.6, "r²SCAN": 72.4, "PBEsol": 72.5, "LDA": 75.8, "HSE06": 71.6}, {"member": "Zn", "r²SCAN+rVV10": 90.1, "r²SCAN": 85.9, "PBEsol": 87.4, "LDA": 91.3, "HSE06": 85.9}], "agreement": {"margin": 2.0, "all methods": {"on_each_member's_sign": {"agree": 3, "disagree": 0}, "on_each_pair's_order": {"agree": 2, "disagree": 0, "too_close_to_tell": 1}}, "r²SCAN against r²SCAN+rVV10": {"on_each_member's_sign": {"agree": 3, "disagree": 0}, "on_each_pair's_order": {"agree": 2, "disagree": 0, "too_close_to_tell": 1}, "mean_difference": -3.73, "mean_absolute_difference_as_percent_of_the_mean_size": 4.4, "mean_absolute_difference_in_changes_between_members_as_percent_of_their_mean_size": 6.9}, "PBEsol against r²SCAN+rVV10": {"on_each_member's_sign": {"agree": 3, "disagree": 0}, "on_each_pair's_order": {"agree": 2, "disagree": 0, "too_close_to_tell": 1}, "mean_difference": -2.53, "mean_absolute_difference_as_percent_of_the_mean_size": 3.0, "mean_absolute_difference_in_changes_between_members_as_percent_of_their_mean_size": 9.0}, "LDA against r²SCAN+rVV10": {"on_each_member's_sign": {"agree": 3, "disagree": 0}, "on_each_pair's_order": {"agree": 2, "disagree": 0, "too_close_to_tell": 1}, "mean_difference": 1.03, "mean_absolute_difference_as_percent_of_the_mean_size": 1.2, "mean_absolute_difference_in_changes_between_members_as_percent_of_their_mean_size": 10.3}, "HSE06 against r²SCAN+rVV10": {"on_each_member's_sign": {"agree": 3, "disagree": 0}, "on_each_pair's_order": {"agree": 2, "disagree": 0, "too_close_to_tell": 1}, "mean_difference": -3.77, "mean_absolute_difference_as_percent_of_the_mean_size": 4.4, "mean_absolute_difference_in_changes_between_members_as_percent_of_their_mean_size": 7.6}}}, {"quantity": "the polarisation that reverses by the layered hexagonal structure, in μC/cm²", "methods_and_checks": ["DFT, from structures that the learned potential PET-MAD proposed. Each semilocal functional has its own relaxations, and any other method is a single point on those of r²SCAN+rVV10. A film is a bulk cell, strained from its own composition's stress-free wurtzite phase. The nearest checks against measurements follow, for r²SCAN+rVV10. The polarisation, against the remanent one of AlScN, AlBN, AlYN, AlGdN, GaScN and ZnMgO films: 7% off on 15 values (mark 10%); the changes are 37% off; 6 of 6 go the right way. This met our marks."], "members": [{"member": "Mg", "r²SCAN+rVV10": 129.8, "r²SCAN": 129.6, "PBEsol": 128.8, "LDA": 130.8}, {"member": "Ca", "r²SCAN+rVV10": 128.0, "r²SCAN": 127.8, "PBEsol": 127.1, "LDA": 129.0}, {"member": "Zn", "r²SCAN+rVV10": 131.0, "r²SCAN": 130.8, "PBEsol": 130.1, "LDA": 132.2}], "agreement": {"margin": 0.3, "all methods": {"on_each_member's_sign": {"agree": 3, "disagree": 0}, "on_each_pair's_order": {"agree": 3, "disagree": 0}}, "r²SCAN against r²SCAN+rVV10": {"on_each_member's_sign": {"agree": 3, "disagree": 0}, "on_each_pair's_order": {"agree": 3, "disagree": 0}, "mean_difference": -0.2, "mean_absolute_difference_as_percent_of_the_mean_size": 0.2, "mean_absolute_difference_in_changes_between_members_as_percent_of_their_mean_size": 0.0}, "PBEsol against r²SCAN+rVV10": {"on_each_member's_sign": {"agree": 3, "disagree": 0}, "on_each_pair's_order": {"agree": 3, "disagree": 0}, "mean_difference": -0.933, "mean_absolute_difference_as_percent_of_the_mean_size": 0.7, "mean_absolute_difference_in_changes_between_members_as_percent_of_their_mean_size": 3.3}, "LDA against r²SCAN+rVV10": {"on_each_member's_sign": {"agree": 3, "disagree": 0}, "on_each_pair's_order": {"agree": 3, "disagree": 0}, "mean_difference": 1.07, "mean_absolute_difference_as_percent_of_the_mean_size": 0.8, "mean_absolute_difference_in_changes_between_members_as_percent_of_their_mean_size": 6.7}}}]}